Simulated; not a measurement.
{"material": "Cr on GaAs(110)", "family": "semiconductors under one contact", "design": {"semiconductor": "GaAs", "face": "(110)", "contact": "Cr"}, "name": "Cr on GaAs(110)", "semiconductor": "GaAs", "semiconductor_face": "(110)", "contact": "Cr", "contact_structure": "bcc", "contact_space_group": "Im-3m", "spin": "none, so any magnetic order is left out", "terminating_element": null, "segregated_element": null, "method": "Periodic cells of alternating semiconductor and contact, each with two interfaces and its own orientation of the contact, which takes the strain. The learned potential PET-MAD chose each cell's endings and arrangement. Our DFT code then relaxed all but the semiconductor's middle in r²SCAN (PAW, 480 eV). A barrier joins r²SCAN's Fermi level to the bulk's HSE06 band edges through the electrostatic potential in that middle, with spin–orbit coupling in the valence edge. It and the interface energy are means of the cell's two interfaces. The interface energy is against the bulk semiconductor and the strained contact, whose strain energy is the learned potential's, at the chemical potentials given, which are in the middle of any range that is left free, and against the pure element for any added atoms. That with no reservoir has each cell at the potentials that favour it least, of those that the two crystals allow. A relaxation has settled once its forces are under 0.12 eV/Å and the next step promises under 0.03 eV, or once they are under 0.35 eV/Å and two steps have gained under 0.03 eV.", "check_against_measurements": {"summary": "The calculated electron barriers were compared with 84 published values, for cleanly laid metals and a few silicides on 16 semiconductors, and their difference between two semiconductors under one contact was 0.42 eV off (root mean square), or 0.38 eV without two partly finished cases. Diamond, SiC, GaN and ZnO were then set aside, as their barriers had been 0.6 to 1.2 eV off in separate checks of changing the contact, and on the other eleven it was 0.30 eV off, against 0.58 eV for predicting none, with barriers that were 0.16 eV too low on average, and nearly 0.4 eV on ZnS, ZnTe and CdTe. The difference between two contacts on one III–V crystal was worse than predicting none, and so was that between two nitrides or other such compounds on Si or Ge. On Ge, counting a later comparison, six of the seven contacts that were calculated under 0.35 eV measure 0.49 to 0.60. The ordered alloys, InAs, GaSb, AlSb, AlP, BP, BAs, BeTe, CdSe, the polar faces of CdS, compound contacts on any of these but Si and Ge, hole barriers, interface energies and the effect of changing the face are unchecked.", "properties": {"electron barrier": {"bar": "missed, with an error in a change of 0.42 eV, against a bar of 0.40 and 1.50 for predicting no change, once two partly finished cases are counted", "least_change_taken_as_resolved": "0.45 eV"}}, "failed": {"a barrier's change between two contacts on one III–V crystal": "an error in a change of 0.22 eV, against a bar of 0.40 and 0.17 for predicting no change", "a barrier's change between two nitrides or other such compounds on Si or Ge": "an error in a change of 0.36 eV, against a bar of 0.40 and 0.26 for predicting no change"}}, "notes": ["arsenic's chemical potential is against its layers as r²SCAN relaxed them, which lie much further apart than in grey arsenic", "every interface is clean and at 0 K; the search lets the outer 3 to 4 Å of each crystal mix, which for a reactive metal can take up most or all of the contact, as that may be only 11 Å thick", "the search is short and can miss the lowest arrangement, and the barriers have no image lowering or band bending", "the k-mesh is shifted to leave out the zone's centre, so states at a band's very edge aren't sampled; a negative barrier means that the Fermi level lies in the band, and its size is rough", "VASP supplied the band edges' small steps from the k-mesh to the true extrema, and the spin–orbit shift"], "caution": "Some of these results are doubtful; see the notes after them.", "electron_barrier_eV": 0.22, "hole_barrier_eV": 1.0, "hse06_band_gap_eV": 1.23, "interface_energy_J_per_m2": 1.73, "interface_energy_with_no_reservoir_J_per_m2": 1.86, "values_are": "means over the cells", "cells_without_a_result": 0, "barrier_standard_error_eV": 0.1, "barrier_standard_error_is": "from the 0.14 eV by which such a contact's cells usually scatter", "chemical_potentials_against_the_elements_eV": {"Ga": -0.45, "As": -0.45, "Cr": 0.0}, "cells": [{"contact_face": "(110)", "contact_strains_percent": [0.2, 0.2], "area_angstrom2": 45.5, "formula": "As28Cr54Ga30", "electron_barrier_eV": 0.17, "hole_barrier_eV": 1.06, "interface_energy_J_per_m2": 1.68, "k_mesh": [4, 4, 1], "largest_force_eV_per_angstrom": 0.105, "relaxation_settled": true, "thickest_mixed_layer_angstrom": 0.1, "contact_atoms": 54, "contact_atoms_over_3.6_angstrom_from_the_semiconductors": 32, "structure_from_the_learned_potential": {"lattice_angstrom": [[4.01, 5.671, 0.0], [-4.01, 5.671, 0.0], [-1.227, -3.376, 42.377]], "species": ["Cr", "Cr", "Cr", "Cr", "Cr", "Cr", "Cr", "Cr", "Cr", "Cr", "Cr", "Cr", "Cr", "Cr", "Cr", "Ga", "As", "As", "Ga", "Ga", "As", "Ga", "Ga", "As", "As", "As", "Ga", "Ga", "Ga", "Ga", "As", "As", "Ga", "As", "Ga", "As", "Ga", "As", "Ga", "As", "Ga", "As", "Ga", "As", "Ga", "As", "Ga", "As", "Ga", "As", "Ga", "As", "Ga", "As", "Ga", "As", "Ga", "As", "Ga", "As", "As", "As", "Ga", "Ga", "Ga", "Ga", "As", "As", "Ga", "Ga", "As", "As", "Cr", "Cr", "Ga", "Cr", "Cr", "Cr", "Cr", "Cr", "Cr", "Cr", "Cr", "Cr", "Cr", "Cr", "Cr", "Cr", "Cr", "Cr", "Cr", "Cr", "Cr", "Cr", "Cr", "Cr", "Cr", "Cr", "Cr", "Cr", "Cr", "Cr", "Cr", "Cr", "Cr", "Cr", "Cr", "Cr", "Cr", "Cr", "Cr", "Cr"], "cartesian_positions_angstrom": [[3.224, 6.204, -18.198], [-0.787, 6.233, -18.185], [-0.798, 9.042, -18.19], [1.165, 4.79, -18.19], [-0.789, 3.334, -18.167], [-2.766, 4.795, -18.169], [1.219, 7.628, -18.148], [1.229, 1.948, -18.137], [1.296, 6.228, -16.259], [3.163, 4.776, -16.271], [-2.865, 6.194, -16.223], [1.11, 9.064, -16.209], [1.292, 3.347, -16.202], [-0.781, 1.987, -16.095], [-0.752, 7.604, -16.074], [-0.796, 4.782, -16.024], [1.355, 7.644, -14.298], [-2.524, 7.555, -14.262], [1.249, 4.872, -14.194], [0.389, 10.685, -14.164], [0.006, 4.316, -12.092], [1.987, 8.524, -12.047], [-2.1, 8.459, -11.952], [-0.046, 9.896, -11.923], [2.025, 7.097, -10.053], [-1.989, 7.035, -10.002], [0.037, 5.663, -10.042], [-0.004, 11.354, -9.967], [2.01, 8.51, -8.016], [-2.009, 8.498, -8.008], [0.008, 4.25, -8.036], [-0.005, 9.906, -8.008], [0.0, 0.0, -6.015], [-2.005, 7.088, -6.015], [0.0, 5.671, -6.015], [2.005, 7.088, -6.015], [2.005, 2.835, -4.01], [0.0, 9.924, -4.01], [-2.005, 2.835, -4.01], [0.0, 4.253, -4.01], [-4.01, 5.671, -2.005], [-2.005, 7.088, -2.005], [0.0, 5.671, -2.005], [2.005, 7.088, -2.005], [2.005, 2.835, 0.0], [0.0, 9.924, 0.0], [-2.005, 2.835, 0.0], [0.0, 4.253, 0.0], [0.0, 0.0, 2.005], [-2.005, 7.088, 2.005], [0.0, 5.671, 2.005], [2.005, 7.088, 2.005], [-2.005, 8.506, 4.01], [0.0, 9.924, 4.01], [-2.005, 2.835, 4.01], [0.0, 4.253, 4.01], [0.0, 0.0, 6.015], [-2.005, 7.088, 6.015], [0.0, 5.671, 6.015], [2.005, 7.088, 6.015], [-0.003, 4.247, 8.041], [-0.002, 9.918, 8.041], [2.002, 8.518, 7.982], [-2.007, 8.513, 7.993], [-0.012, 11.33, 10.033], [0.008, 5.658, 10.034], [2.002, 7.088, 9.996], [-2.007, 7.074, 10.018], [-2.011, 8.381, 12.03], [2.001, 8.146, 12.162], [0.019, 10.117, 12.216], [-0.036, 4.444, 12.216], [1.995, 4.256, 14.03], [-2.018, 4.282, 14.058], [-2.015, 6.986, 14.077], [0.078, 8.474, 14.129], [-0.095, 2.803, 14.13], [0.111, 5.674, 14.251], [-0.133, 11.344, 14.252], [1.993, 7.072, 14.297], [-0.001, 4.251, 16.099], [-0.024, 9.921, 16.101], [0.038, 1.435, 16.147], [-0.061, 7.105, 16.148], [1.994, 8.495, 16.16], [-2.016, 8.534, 16.149], [-2.015, 5.618, 16.182], [1.994, 5.654, 16.217], [-0.011, 11.334, 18.177], [-0.012, 2.825, 18.165], [-2.017, 4.246, 18.137], [1.993, 4.246, 18.145], [-0.012, 5.664, 18.177], [-2.017, 7.079, 18.171], [1.993, 7.081, 18.164], [-0.01, 8.495, 18.165], [-0.013, 1.41, 20.176], [-0.012, 4.245, 20.176], [-2.017, 5.664, 20.172], [1.993, 5.663, 20.189], [-0.012, 7.081, 20.177], [-2.016, 8.498, 20.168], [1.993, 8.498, 20.187], [-0.011, 9.915, 20.176], [-0.009, 2.827, 22.181], [-0.014, 5.665, 22.187], [-2.017, 7.08, 22.188], [1.989, 7.08, 22.183], [-0.014, 8.496, 22.186], [1.996, 4.246, 22.21], [-2.016, 4.245, 22.208], [-0.011, 11.335, 22.186]]}, "structure_relaxed_in_r2scan": {"lattice_angstrom": [[4.01, 5.671, 0.0], [-4.01, 5.671, 0.0], [-1.194, -3.402, 42.31]], "species": ["Cr", "Cr", "Cr", "Cr", "Cr", "Cr", "Cr", "Cr", "Cr", "Cr", "Cr", "Cr", "Cr", "Cr", "Cr", "Ga", "As", "As", "Ga", "Ga", "As", "Ga", "Ga", "As", "As", "As", "Ga", "Ga", "Ga", "Ga", "As", "As", "Ga", "As", "Ga", "As", "Ga", "As", "Ga", "As", "Ga", "As", "Ga", "As", "Ga", "As", "Ga", "As", "Ga", "As", "Ga", "As", "Ga", "As", "Ga", "As", "Ga", "As", "Ga", "As", "As", "As", "Ga", "Ga", "Ga", "Ga", "As", "As", "Ga", "Ga", "As", "As", "Cr", "Cr", "Ga", "Cr", "Cr", "Cr", "Cr", "Cr", "Cr", "Cr", "Cr", "Cr", "Cr", "Cr", "Cr", "Cr", "Cr", "Cr", "Cr", "Cr", "Cr", "Cr", "Cr", "Cr", "Cr", "Cr", "Cr", "Cr", "Cr", "Cr", "Cr", "Cr", "Cr", "Cr", "Cr", "Cr", "Cr", "Cr", "Cr", "Cr"], "cartesian_positions_angstrom": [[3.19, 6.23, -18.175], [-0.819, 6.276, -18.159], [-0.827, 9.072, -18.163], [1.124, 4.817, -18.163], [-0.818, 3.353, -18.149], [-2.8, 4.819, -18.137], [1.188, 7.659, -18.146], [1.195, 1.976, -18.138], [1.249, 6.26, -16.249], [3.139, 4.802, -16.251], [-2.9, 6.242, -16.209], [1.094, 9.049, -16.19], [1.248, 3.368, -16.194], [-0.81, 2.036, -16.076], [-0.795, 7.61, -16.053], [-0.854, 4.809, -16.046], [1.415, 7.641, -14.265], [-2.556, 7.597, -14.246], [1.076, 4.892, -14.221], [0.51, 10.6, -14.204], [0.033, 4.298, -12.056], [2.013, 8.492, -12.018], [-2.045, 8.46, -11.969], [0.006, 9.9, -11.944], [2.052, 7.088, -10.012], [-1.967, 7.054, -9.99], [0.054, 5.673, -10.036], [0.028, 11.348, -9.988], [2.022, 8.509, -8.016], [-1.995, 8.503, -8.014], [0.017, 4.261, -8.029], [0.011, 9.92, -8.009], [0.0, 0.0, -6.015], [-2.005, 7.088, -6.015], [0.0, 5.671, -6.015], [2.005, 7.088, -6.015], [2.005, 2.835, -4.01], [0.0, 9.924, -4.01], [-2.005, 2.835, -4.01], [0.0, 4.253, -4.01], [-4.01, 5.671, -2.005], [-2.005, 7.088, -2.005], [0.0, 5.671, -2.005], [2.005, 7.088, -2.005], [2.005, 2.835, 0.0], [0.0, 9.924, 0.0], [-2.005, 2.835, 0.0], [0.0, 4.253, 0.0], [0.0, 0.0, 2.005], [-2.005, 7.088, 2.005], [0.0, 5.671, 2.005], [2.005, 7.088, 2.005], [-2.005, 8.506, 4.01], [0.0, 9.924, 4.01], [-2.005, 2.835, 4.01], [0.0, 4.253, 4.01], [0.0, 0.0, 6.015], [-2.005, 7.088, 6.015], [0.0, 5.671, 6.015], [2.005, 7.088, 6.015], [-0.003, 4.253, 8.021], [-0.001, 9.923, 8.02], [2.003, 8.508, 8.007], [-2.007, 8.508, 8.011], [-0.019, 11.333, 10.027], [0.011, 5.663, 10.027], [2.001, 7.097, 10.006], [-2.009, 7.079, 10.013], [-2.01, 8.393, 12.035], [2.0, 8.194, 12.173], [-0.002, 10.133, 12.192], [-0.011, 4.461, 12.192], [1.994, 4.242, 14.032], [-2.016, 4.319, 14.045], [-2.017, 7.012, 14.087], [0.076, 8.462, 14.149], [-0.099, 2.792, 14.15], [0.07, 5.644, 14.259], [-0.093, 11.313, 14.261], [1.994, 7.039, 14.298], [-0.003, 4.244, 16.112], [-0.02, 9.914, 16.112], [0.039, 1.428, 16.135], [-0.064, 7.099, 16.134], [1.994, 8.491, 16.139], [-2.016, 8.549, 16.146], [-2.016, 5.602, 16.159], [1.994, 5.654, 16.189], [-0.011, 11.337, 18.154], [-0.018, 2.826, 18.147], [-2.017, 4.25, 18.127], [1.993, 4.244, 18.136], [-0.01, 5.666, 18.153], [-2.015, 7.079, 18.168], [1.993, 7.081, 18.13], [-0.003, 8.496, 18.145], [-0.012, 1.415, 20.15], [-0.011, 4.251, 20.148], [-2.016, 5.669, 20.142], [1.995, 5.668, 20.153], [-0.014, 7.085, 20.15], [-2.016, 8.5, 20.145], [1.994, 8.502, 20.154], [-0.011, 9.921, 20.148], [-0.006, 2.829, 22.146], [-0.015, 5.67, 22.15], [-2.018, 7.084, 22.173], [1.988, 7.083, 22.129], [-0.013, 8.498, 22.149], [1.996, 4.251, 22.175], [-2.016, 4.246, 22.169], [-0.007, 11.337, 22.149]]}}, {"contact_face": "(110)", "contact_strains_percent": [0.2, 0.2], "area_angstrom2": 68.2, "formula": "As42Cr82Ga44", "electron_barrier_eV": 0.28, "hole_barrier_eV": 0.95, "interface_energy_J_per_m2": 1.77, "k_mesh": [4, 4, 1], "largest_force_eV_per_angstrom": 0.212, "relaxation_settled": true, "thickest_mixed_layer_angstrom": 0.0, "contact_atoms": 82, "contact_atoms_over_3.6_angstrom_from_the_semiconductors": 52, "structure_from_the_learned_potential": {"lattice_angstrom": [[4.01, 5.671, 0.0], [-8.019, 5.671, 0.0], [3.314, -0.957, 42.333]], "species": ["Cr", "Cr", "Cr", "Cr", "Cr", "Cr", "Cr", "Cr", "Cr", "Cr", "Cr", "Cr", "Cr", "Cr", "Cr", "Cr", "Cr", "Cr", "Cr", "Cr", "Cr", "Cr", "Ga", "Cr", "As", "Ga", "As", "As", "Ga", "Ga", "As", "Ga", "As", "As", "Ga", "Ga", "Ga", "Ga", "Ga", "As", "As", "As", "Ga", "As", "Ga", "As", "Ga", "As", "Ga", "As", "Ga", "As", "Ga", "As", "Ga", "As", "Ga", "As", "Ga", "As", "Ga", "As", "Ga", "As", "Ga", "As", "Ga", "As", "Ga", "As", "Ga", "As", "Ga", "As", "Ga", "As", "Ga", "As", "Ga", "As", "Ga", "As", "Ga", "As", "As", "As", "As", "Ga", "Ga", "Ga", "Ga", "Ga", "Ga", "As", "As", "As", "As", "As", "Ga", "Ga", "As", "Ga", "Ga", "Ga", "Ga", "As", "As", "As", "Cr", "Ga", "Cr", "Cr", "Cr", "Cr", "Cr", "Cr", "Cr", "Cr", "Cr", "Cr", "Cr", "Cr", "Cr", "Cr", "Cr", "Cr", "Cr", "Cr", "Cr", "Cr", "Cr", "Cr", "Cr", "Cr", "Cr", "Cr", "Cr", "Cr", "Cr", "Cr", "Cr", "Cr", "Cr", "Cr", "Cr", "Cr", "Cr", "Cr", "Cr", "Cr", "Cr", "Cr", "Cr", "Cr", "Cr", "Cr", "Cr", "Cr", "Cr", "Cr", "Cr", "Cr", "Cr", "Cr", "Cr", "Cr", "Cr", "Cr"], "cartesian_positions_angstrom": [[2.129, 5.567, -16.197], [-4.556, 7.481, -16.168], [-3.246, 3.682, -16.168], [0.103, 6.978, -16.168], [-7.275, 6.518, -16.137], [-1.89, 8.38, -16.145], [-5.252, 5.114, -16.13], [-0.563, 4.632, -16.124], [1.447, 3.175, -16.112], [-3.903, 9.832, -16.108], [-2.552, 6.013, -16.116], [-1.241, 2.286, -16.076], [1.403, 7.396, -14.297], [-5.267, 9.461, -14.214], [0.844, 5.127, -14.214], [-3.846, 5.547, -14.219], [-0.613, 8.818, -14.2], [-2.541, 10.199, -14.171], [-3.317, 7.873, -14.149], [-1.272, 6.524, -14.103], [3.518, 6.066, -14.082], [0.072, 2.804, -14.076], [-5.893, 6.943, -14.023], [-1.994, 4.159, -14.006], [-0.383, 4.774, -12.242], [-1.44, 2.183, -12.174], [-3.97, 10.001, -12.179], [-3.818, 4.305, -12.175], [-1.828, 8.252, -12.11], [1.707, 2.901, -12.072], [-6.028, 7.101, -10.086], [-3.992, 5.699, -10.101], [2.036, 7.044, -9.982], [-2.015, 7.153, -9.963], [-3.989, 11.288, -9.995], [-0.048, 5.718, -9.966], [-6.006, 8.469, -8.025], [-2.007, 2.858, -7.999], [-1.991, 8.545, -7.956], [-4.006, 4.286, -8.067], [0.016, 4.234, -8.036], [-4.009, 9.895, -8.006], [-4.01, 5.671, -6.015], [-2.005, 7.088, -6.015], [0.0, 0.0, -6.015], [-6.015, 7.088, -6.015], [0.0, 5.671, -6.015], [-2.005, 1.418, -6.015], [-2.005, 8.506, -4.01], [-4.01, 4.253, -4.01], [2.005, 2.835, -4.01], [-4.01, 9.924, -4.01], [-2.005, 2.835, -4.01], [0.0, 4.253, -4.01], [-4.01, 5.671, -2.005], [-2.005, 7.088, -2.005], [0.0, 0.0, -2.005], [-6.015, 7.088, -2.005], [0.0, 5.671, -2.005], [-2.005, 1.418, -2.005], [-2.005, 8.506, 0.0], [-4.01, 4.253, 0.0], [2.005, 2.835, 0.0], [-4.01, 9.924, 0.0], [-2.005, 2.835, 0.0], [0.0, 4.253, 0.0], [-4.01, 5.671, 2.005], [-2.005, 7.088, 2.005], [0.0, 0.0, 2.005], [-6.015, 7.088, 2.005], [0.0, 5.671, 2.005], [-2.005, 1.418, 2.005], [-2.005, 8.506, 4.01], [-4.01, 4.253, 4.01], [2.005, 2.835, 4.01], [-4.01, 9.924, 4.01], [-2.005, 2.835, 4.01], [0.0, 4.253, 4.01], [-4.01, 5.671, 6.015], [-2.005, 7.088, 6.015], [0.0, 0.0, 6.015], [-6.015, 7.088, 6.015], [0.0, 5.671, 6.015], [-2.005, 1.418, 6.015], [-4.004, 4.236, 8.009], [-4.016, 9.907, 8.022], [-0.01, 4.256, 8.03], [-6.029, 8.508, 8.008], [-2.001, 2.826, 8.015], [-2.006, 8.501, 8.021], [-4.005, 5.7, 9.951], [-0.012, 5.694, 10.014], [-4.009, 11.297, 10.029], [-6.023, 7.051, 10.0], [2.013, 7.062, 10.042], [-2.011, 7.115, 10.074], [-4.034, 4.31, 11.964], [0.02, 4.195, 11.986], [-2.066, 2.877, 11.97], [-6.002, 8.44, 11.99], [-4.034, 9.925, 12.09], [-1.997, 8.525, 12.105], [3.695, 5.722, 14.071], [-3.848, 5.409, 14.112], [0.565, 4.991, 14.178], [-1.826, 7.138, 14.178], [-5.999, 7.161, 14.184], [1.6, 7.61, 14.249], [-0.009, 6.988, 16.006], [-3.907, 9.773, 16.027], [2.06, 5.639, 16.073], [1.493, 3.226, 16.085], [-3.296, 3.684, 16.103], [-5.342, 5.034, 16.148], [-4.566, 7.357, 16.172], [-2.636, 5.979, 16.202], [-1.862, 8.374, 16.223], [-7.293, 6.622, 16.213], [-1.179, 2.289, 16.22], [-0.623, 4.562, 16.296], [0.744, 5.116, 18.079], [-0.568, 8.843, 18.119], [-5.927, 6.991, 18.111], [3.432, 6.005, 18.116], [-3.266, 7.943, 18.133], [1.42, 7.462, 18.128], [-3.916, 5.538, 18.148], [-5.292, 9.348, 18.138], [-1.924, 4.14, 18.172], [-1.262, 6.511, 18.175], [-2.571, 10.309, 18.17], [0.102, 2.727, 18.201], [0.083, 6.975, 20.155], [-0.584, 4.619, 20.171], [-1.253, 2.243, 20.156], [-1.927, 8.393, 20.164], [-2.594, 6.039, 20.163], [-3.262, 3.667, 20.161], [-3.93, 9.817, 20.153], [-4.594, 7.448, 20.155], [-5.268, 5.088, 20.141], [2.086, 5.569, 20.152], [1.418, 3.206, 20.132], [-7.273, 6.509, 20.172], [-1.256, 6.504, 22.174], [-1.926, 4.141, 22.171], [1.416, 7.449, 22.167], [-3.263, 7.924, 22.171], [-3.928, 5.561, 22.18], [-0.589, 8.872, 22.172], [-5.267, 9.341, 22.161], [-5.933, 6.978, 22.165], [-2.594, 10.286, 22.159], [0.75, 5.086, 22.171], [0.08, 2.726, 22.175], [3.421, 6.031, 22.167], [-2.598, 6.034, 24.185], [-3.261, 3.665, 24.184], [0.074, 6.975, 24.196], [-4.6, 7.458, 24.184], [-5.268, 5.094, 24.206], [-1.931, 8.395, 24.164], [1.417, 3.19, 24.184], [-7.27, 6.505, 24.168], [-3.929, 9.8, 24.181], [-0.594, 4.612, 24.176], [-1.261, 2.254, 24.178], [2.083, 5.551, 24.178]]}, "structure_relaxed_in_r2scan": {"lattice_angstrom": [[4.01, 5.671, 0.0], [-8.019, 5.671, 0.0], [3.341, -0.962, 42.241]], "species": ["Cr", "Cr", "Cr", "Cr", "Cr", "Cr", "Cr", "Cr", "Cr", "Cr", "Cr", "Cr", "Cr", "Cr", "Cr", "Cr", "Cr", "Cr", "Cr", "Cr", "Cr", "Cr", "Ga", "Cr", "As", "Ga", "As", "As", "Ga", "Ga", "As", "Ga", "As", "As", "Ga", "Ga", "Ga", "Ga", "Ga", "As", "As", "As", "Ga", "As", "Ga", "As", "Ga", "As", "Ga", "As", "Ga", "As", "Ga", "As", "Ga", "As", "Ga", "As", "Ga", "As", "Ga", "As", "Ga", "As", "Ga", "As", "Ga", "As", "Ga", "As", "Ga", "As", "Ga", "As", "Ga", "As", "Ga", "As", "Ga", "As", "Ga", "As", "Ga", "As", "As", "As", "As", "Ga", "Ga", "Ga", "Ga", "Ga", "Ga", "As", "As", "As", "As", "As", "Ga", "Ga", "As", "Ga", "Ga", "Ga", "Ga", "As", "As", "As", "Cr", "Ga", "Cr", "Cr", "Cr", "Cr", "Cr", "Cr", "Cr", "Cr", "Cr", "Cr", "Cr", "Cr", "Cr", "Cr", "Cr", "Cr", "Cr", "Cr", "Cr", "Cr", "Cr", "Cr", "Cr", "Cr", "Cr", "Cr", "Cr", "Cr", "Cr", "Cr", "Cr", "Cr", "Cr", "Cr", "Cr", "Cr", "Cr", "Cr", "Cr", "Cr", "Cr", "Cr", "Cr", "Cr", "Cr", "Cr", "Cr", "Cr", "Cr", "Cr", "Cr", "Cr", "Cr", "Cr", "Cr", "Cr", "Cr", "Cr"], "cartesian_positions_angstrom": [[2.102, 5.599, -16.138], [-4.578, 7.499, -16.138], [-3.274, 3.701, -16.124], [0.075, 7.005, -16.13], [-7.312, 6.531, -16.114], [-1.926, 8.389, -16.122], [-5.27, 5.148, -16.099], [-0.594, 4.65, -16.093], [1.417, 3.192, -16.07], [-3.931, 9.852, -16.107], [-2.574, 6.049, -16.078], [-1.27, 2.303, -16.046], [1.356, 7.434, -14.216], [-5.264, 9.414, -14.195], [0.812, 5.192, -14.21], [-3.87, 5.57, -14.142], [-0.616, 8.866, -14.192], [-2.618, 10.237, -14.195], [-3.338, 7.896, -14.138], [-1.281, 6.546, -14.083], [3.496, 6.069, -14.048], [0.081, 2.81, -14.011], [-5.922, 6.94, -14.037], [-2.0, 4.187, -13.988], [-0.393, 4.836, -12.245], [-1.33, 2.167, -12.14], [-3.998, 9.996, -12.166], [-3.707, 4.165, -12.136], [-1.826, 8.21, -12.135], [1.685, 2.855, -12.072], [-6.027, 7.085, -10.087], [-3.97, 5.689, -10.15], [2.044, 7.03, -9.962], [-2.008, 7.166, -9.957], [-3.993, 11.258, -9.997], [-0.045, 5.725, -9.958], [-6.005, 8.461, -8.042], [-2.011, 2.853, -8.009], [-1.98, 8.551, -7.965], [-3.998, 4.302, -8.064], [0.015, 4.231, -8.021], [-4.005, 9.891, -7.985], [-4.01, 5.671, -6.015], [-2.005, 7.088, -6.015], [0.0, 0.0, -6.015], [-6.015, 7.088, -6.015], [0.0, 5.671, -6.015], [-2.005, 1.418, -6.015], [-2.005, 8.506, -4.01], [-4.01, 4.253, -4.01], [2.005, 2.835, -4.01], [-4.01, 9.924, -4.01], [-2.005, 2.835, -4.01], [0.0, 4.253, -4.01], [-4.01, 5.671, -2.005], [-2.005, 7.088, -2.005], [0.0, 0.0, -2.005], [-6.015, 7.088, -2.005], [0.0, 5.671, -2.005], [-2.005, 1.418, -2.005], [-2.005, 8.506, 0.0], [-4.01, 4.253, 0.0], [2.005, 2.835, 0.0], [-4.01, 9.924, 0.0], [-2.005, 2.835, 0.0], [0.0, 4.253, 0.0], [-4.01, 5.671, 2.005], [-2.005, 7.088, 2.005], [0.0, 0.0, 2.005], [-6.015, 7.088, 2.005], [0.0, 5.671, 2.005], [-2.005, 1.418, 2.005], [-2.005, 8.506, 4.01], [-4.01, 4.253, 4.01], [2.005, 2.835, 4.01], [-4.01, 9.924, 4.01], [-2.005, 2.835, 4.01], [0.0, 4.253, 4.01], [-4.01, 5.671, 6.015], [-2.005, 7.088, 6.015], [0.0, 0.0, 6.015], [-6.015, 7.088, 6.015], [0.0, 5.671, 6.015], [-2.005, 1.418, 6.015], [-3.996, 4.244, 8.005], [-4.011, 9.911, 8.019], [-0.006, 4.262, 8.023], [-6.027, 8.507, 8.017], [-1.997, 2.823, 8.026], [-1.999, 8.498, 8.039], [-3.989, 5.701, 9.965], [-0.01, 5.686, 10.024], [-4.003, 11.286, 10.046], [-6.014, 7.048, 9.988], [2.018, 7.059, 10.034], [-1.999, 7.129, 10.085], [-4.02, 4.325, 11.97], [0.032, 4.18, 11.967], [-2.06, 2.879, 11.974], [-6.003, 8.409, 12.006], [-4.03, 9.913, 12.097], [-1.972, 8.518, 12.171], [3.687, 5.682, 14.085], [-3.842, 5.37, 14.151], [0.66, 4.993, 14.143], [-1.71, 6.99, 14.158], [-6.008, 7.162, 14.184], [1.612, 7.646, 14.259], [-0.001, 7.001, 16.01], [-3.911, 9.752, 16.043], [2.07, 5.626, 16.056], [1.492, 3.255, 16.066], [-3.288, 3.702, 16.099], [-5.344, 5.044, 16.158], [-4.623, 7.382, 16.207], [-2.624, 6.007, 16.216], [-1.864, 8.39, 16.168], [-7.279, 6.558, 16.213], [-1.196, 2.343, 16.227], [-0.648, 4.584, 16.232], [0.725, 5.125, 18.079], [-0.573, 8.866, 18.097], [-5.944, 7.004, 18.118], [3.419, 6.012, 18.083], [-3.272, 7.968, 18.112], [1.408, 7.474, 18.114], [-3.935, 5.538, 18.14], [-5.312, 9.351, 18.121], [-1.934, 4.151, 18.154], [-1.274, 6.518, 18.142], [-2.574, 10.318, 18.161], [0.096, 2.747, 18.151], [0.071, 6.99, 20.12], [-0.595, 4.626, 20.13], [-1.26, 2.252, 20.119], [-1.936, 8.4, 20.14], [-2.609, 6.06, 20.124], [-3.271, 3.678, 20.135], [-3.942, 9.834, 20.152], [-4.606, 7.459, 20.127], [-5.281, 5.1, 20.121], [2.074, 5.58, 20.118], [1.406, 3.223, 20.11], [-7.286, 6.525, 20.139], [-1.262, 6.515, 22.132], [-1.932, 4.152, 22.12], [1.408, 7.459, 22.125], [-3.269, 7.939, 22.132], [-3.933, 5.576, 22.143], [-0.599, 8.885, 22.131], [-5.268, 9.352, 22.123], [-5.94, 6.997, 22.127], [-2.602, 10.303, 22.124], [0.744, 5.1, 22.133], [0.072, 2.739, 22.132], [3.412, 6.051, 22.14], [-2.603, 6.049, 24.107], [-3.263, 3.675, 24.135], [0.071, 6.989, 24.136], [-4.611, 7.474, 24.142], [-5.275, 5.114, 24.15], [-1.934, 8.412, 24.117], [1.41, 3.207, 24.149], [-7.28, 6.514, 24.126], [-3.932, 9.814, 24.142], [-0.599, 4.624, 24.126], [-1.267, 2.277, 24.136], [2.076, 5.565, 24.124]]}}], "notes_on_the_results": {"notes": ["at electron barriers under 0.23 eV the Fermi level is inside r²SCAN's own conduction band, whose electrons may hold the barrier up", "the search could add or remove atoms at the chemical potentials given, as if from a reservoir, and the interface energy includes what that gained; had the two crystals been their only source, with pure elements left over, the same cells would give 1.86 J/m², or less if those elements reacted in turn", "the calculated gap is 0.2 to 0.4 eV narrower than the measured one"]}, "run_times": ["structure search with the learned potential PET-MAD, 4 runs (98 to 168 atoms): 416 to 528 s each on 16 vCPUs (AMD EPYC, Intel Xeon).", "r²SCAN relaxation in our DFT code, 2 runs (112 to 168 atoms): 154 to 479 s each on 16 vCPUs (AMD EPYC).", "r²SCAN single point in our DFT code (112 atoms): 614 s on 16 vCPUs (AMD EPYC).", "r²SCAN single point in our DFT code (168 atoms): 239 s on 60 vCPUs (AMD EPYC)."]}